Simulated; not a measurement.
{"formula": "MnNi4Si", "space_group": "C2/m", "property": "altermagnetism and spin splitting", "method": {"name": "r²SCAN", "program": "dft", "known_error": "Its classing of a given order agreed with a second analysis for all 137 antiferromagnets in our tests, so it is as sure as the calculated order and structure."}, "notes": ["The remaining notes are on the crystal's structure and ground state.", "r²SCAN can give a metal moments that are too large, or that the real one lacks, and can choose the wrong order."], "structure": {"cell": {"a": 7.931, "b": 3.393, "c": 5.121, "beta": 107.97}, "sites": [["Mn", "2a", 0, 0, 0], ["Ni", "4i", 0.3361, 0, 0.6602], ["Ni", "4i", 0.3358, 0, 0.173], ["Si", "2c", 0, 0, 0.5]], "relaxed_in": "r²SCAN", "starting_structure": "a calculated one from the Alexandria database"}, "values": {"is_altermagnet": false, "largest_spin_moment_within_a_sphere_μB": 3.36}, "ground_state": {"method": "r²SCAN", "program": "dft", "energy_above_hull_meV_per_atom": 82, "magnetic_order": "antiferromagnetic"}, "notes_on_the_results": {"notes": ["In the calculated order, spins are parallel out to 3.39 Å, and opposed in all of the Mn–Mn pairs at 4.31 Å and in none at 5.12 Å. The real crystal's pattern can be another.", "It isn't an altermagnet, since a translation takes one spin's atoms to the other's, which makes the two spins' bands the same at every k-point. None of the orders that were searched is one."]}}